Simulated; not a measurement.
{"formula": "EuTl2", "space_group": "P6_3/mmc", "property": "Mössbauer parameters", "of": {"nucleus": "151Eu"}, "method": {"name": "r²SCAN", "program": "dft", "known_error": "In our tests its isomer shifts missed 26 measured ones by 1.3 mm/s on average, of a range of 14."}, "notes": ["The parameters are for atoms at rest. Velocities are for the γ ray of 21.54 keV. The coupling is eQVzz, for the ground level's tabulated quadrupole moment Q of +903 mb (Stone, IAEA, INDC(NDS)-0833, 2021).", "The isomer shift is against EuF₃, from the density at the nucleus by a straight line that is fitted to the measured shifts of 26 sites. It spreads the shifts of Eu(II) about half as widely again as they are measured. For Eu(III) it has held only in oxides and a fluoride. Beside Cl and Br, r²SCAN left that ion partly divalent, and its shift 4 mm/s too low. We haven't compared this nucleus's calculated couplings with measured ones.", "Spin–orbit coupling is left out, which can move the gradients at and beside Eu and Tl. In our tests it moved some heavy elements' by next to nothing, and Bi's in Bi₂Se₃ by over half.", "The gradients are those of the magnetic state, whose order, uneven filling of the orbitals or slight distortion can give a site a gradient or an asymmetry that the structure's symmetry forbids.", "In a metal, Eu that is really trivalent or of intermediate valence can come out too nearly divalent, with a shift that is several mm/s too low.", "The remaining notes are on the crystal's structure and ground state.", "r²SCAN puts Eu's filled 4f levels too high, which narrows the gap of a compound of divalent Eu or closes it, and its volume can be 5% too small.", "r²SCAN can choose the wrong magnetic order in a metal."], "caution": "Some of these results are doubtful; see the notes after them.", "structure": {"cell": {"a": 5.083, "c": 8.076}, "sites": [["Eu", "2b", 0, 0, 0.25], ["Tl", "4f", "1/3", "2/3", 0.0487]], "relaxed_in": "r²SCAN", "starting_structure": "a measured one from the Crystallography Open Database"}, "values": {"sites": {"Eu": {"isomer_shift_mm_per_s": -11.3, "quadrupole_coupling_mm_per_s": -0.18}}}, "ground_state": {"method": "r²SCAN", "program": "dft", "energy_above_hull_meV_per_atom": 0, "magnetic_order": "antiferromagnetic"}, "notes_on_the_results": {"notes": ["At Eu, a coarser mesh of k-points changes the quadrupole coupling by 0.11 mm/s.", "So its gradient, in 10²¹ V/m², isn't given as a value: Vzz = −0.143 along c and η = 0.34.", "No hyperfine field is given, since in our tests at Eu and Gd its contact part was 3 to 8 times the whole measured field.", "The remaining notes are on the crystal's structure and ground state.", "Learned potentials relaxed some other structures of this formula and put them higher, and DFT didn't calculate them, so one may still be lower.", "Spin–orbit coupling takes the ground state's density of states at the Fermi level from 0.20 to 0.26 per eV per atom."]}, "run_times": {"this_property": ["r²SCAN single point with electric field gradients, 2 runs (12 atoms, spin-polarised): 24 s (540 k-points) and 27 s (240 k-points) on 16 vCPUs (AMD EPYC)."]}}